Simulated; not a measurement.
{"material": "amorphous SiO₂/largely crystalline HfO₂ with an oxide layer of 50% P and 50% W", "family": "dipole layers between amorphous silica and largely crystalline hafnia", "design": {"dopant": "W", "codopant": "P", "share": 50}, "added_cations_1e14_per_cm2": {"P": 3.63, "W": 3.63}, "method": "Learned potentials made this structure. NEP89 quenched the two films, and PET-MAD relaxed them, and then, with every mass set to 25 u, melted the middle of the stack at 5000 K, held it at 3200 K for 4.5 ps, cooled it to 1400 K in 9 ps and then to 100 K, and relaxed it. r²SCAN at 500 eV (PAW, Γ point, dipole correction) then relaxed it for up to 12 steps, towards 0.12 eV/Å. Atoms tagged 0 stayed where the potentials put them, and those tagged 2 moved as one body. The undoped stacks' and crystalline oxides' values were calculated beforehand in the DFT code, with the same PAW files. A threshold shift is the vacuum step of a blank, which is the same stack with a layer of HfO₂, less this stack's. In trials with P alone, no chain of bonds joined the silica to the hafnia in 3 of 16 cells. The shift of such a cell is that of two separate faces with the oxide between them, and not of a bonded gate stack.", "check_against_measurements": "This method missed its check: for six elements, differences between mean shifts were 0.32 V off, where 0.25 was allowed and predicting no change gives 0.44. That supports a large change's direction, and not its size. The other quantities are unchecked. No measured shift was compared for P. No measured shift was compared for W.", "limits": "There is no silicon channel, gate metal or fixed charge, and the layer was put at the interface by hand. The potentials have no explicit long-range electrostatics. PET-MAD's energies favour large dipoles more than r²SCAN's do, so it probably exaggerates differences between layers. The slab's free faces can set its gap. The melt's height is fixed by an assumed volume for each oxide, which the added thickness mostly repeats.", "note": "This is one small glass. Its step scatters from glass to glass by 0.6 to 1.2 V, depending on the layer, so only the mean of many is a prediction. A state's shares are as the DFT code divides it among the atoms, and another division would give other shares.", "zero_of_the_shifts": "The blank only adds HfO₂ to HfO₂, which should shift nothing, yet its vacuum step lies 0.26 ± 0.05 V from that of the stack with no layer, for an unknown cause. So the zero of these shifts is unsure by about that much, and those from the blank were mostly more negative than the measured ones.", "threshold_shift_of_all_cells_V": {"mean": -0.335, "standard_error": 0.097, "cells": 124, "mean_from_the_stack_with_no_layer": -0.058}, "r2SCAN": {"vacuum_step_hafnia_less_silica_eV": -0.094, "slab_gap_eV": 2.294, "highest_filled_state_shares": {"Si": 0.0, "O": 0.96, "Hf": 0.04, "P": 0.0, "W": 0.0}, "lowest_empty_state_shares": {"Si": 0.04, "O": 0.37, "Hf": 0.0, "P": 0.0, "W": 0.59}, "threshold_shift_V": -1.414, "largest_force_left_eV_per_angstrom": 0.079, "dopants": {"P": {"effective_coordination_number": 3.95, "oxygen_bond_angstrom": 1.538, "share_of_its_oxygens_on_Si": 0.19, "share_of_its_oxygens_on_Hf": 0.69}, "W": {"effective_coordination_number": 4.32, "oxygen_bond_angstrom": 1.823, "share_of_its_oxygens_on_Si": 0.35, "share_of_its_oxygens_on_Hf": 0.45}}, "Si_O_Si_bridges": 41, "oxygens_on_one_Si": 13, "O_O_bonds": 0}, "structure_from_the_learned_potentials": {"cell_angstrom": [10.5, 10.5, 31.0], "elements": "Si O O O O O O Si O Si O O Si O Si Si O O O O O O O Si O Si Si Si O Si O O Si O Si O O O Si Si O O O O O O Si Si O O O O O O Si Si O O O O O Si Si O O O O Si O Si O Si O Hf Hf O Hf Hf Hf O O Hf Hf O O Hf Hf O Hf O O O O O O O Hf O Hf Hf O O O Hf O O O O O O Hf O O Hf O O O Hf O O O Hf O O O Hf O Hf O O O O O O O Hf Hf O Hf Hf O O O O O O O O O O O O O O O P P O W P O O O O P O O O W O W W O O", "tags": "000101010101000101100110101010011100000101101001111000110010110010111110122221212221221211212122211112212211221111111222222112211121212112212111111111111111111111111111111111", "positions_angstrom": [[4.192, 7.309, 6.422], [10.113, 2.678, 7.098], [5.676, 0.878, 5.3], [3.941, 5.087, 12.473], [7.445, 2.252, 6.805], [5.389, 9.279, 14.554], [2.158, 2.069, 6.576], [7.251, 9.25, 10.242], [2.629, 6.923, 6.194], [3.19, 4.824, 13.907], [1.363, 6.406, 8.523], [3.305, 7.875, 14.993], [7.486, 5.762, 8.756], [6.693, 7.176, 8.643], [5.198, 10.013, 6.119], [8.003, 1.582, 10.491], [8.448, 8.192, 6.555], [2.038, 7.324, 10.988], [1.52, 0.89, 14.839], [10.499, 6.681, 6.155], [5.989, 3.708, 5.432], [3.545, 2.988, 10.589], [7.353, 0.176, 10.949], [3.377, 1.341, 7.372], [0.439, 0.063, 12.631], [1.363, 6.176, 6.895], [0.152, 1.574, 12.086], [5.959, 2.256, 6.182], [6.722, 2.587, 10.664], [1.162, 3.162, 7.258], [6.44, 9.789, 7.14], [6.487, 6.176, 12.219], [0.969, 6.772, 10.055], [9.177, 1.88, 11.535], [8.837, 1.728, 7.403], [5.156, 6.067, 6.063], [8.263, 9.516, 8.958], [6.666, 4.734, 7.802], [5.213, 7.354, 9.26], [1.796, 7.308, 14.839], [4.788, 8.552, 5.516], [4.731, 6.256, 10.31], [4.454, 7.722, 12.607], [4.737, 2.256, 7.282], [7.752, 5.172, 10.228], [1.644, 3.34, 8.814], [6.424, 5.077, 6.208], [1.194, 2.513, 14.658], [6.517, 4.707, 16.435], [2.533, 3.404, 14.307], [2.008, 5.946, 13.979], [8.926, 6.031, 8.073], [8.643, 1.626, 9.01], [3.774, 10.405, 6.788], [4.863, 6.316, 11.949], [6.046, 8.489, 15.82], [4.245, 7.67, 8.02], [7.83, 5.786, 5.708], [5.705, 8.748, 10.058], [1.404, 4.589, 6.572], [1.105, 6.717, 16.188], [1.475, 10.099, 13.801], [8.938, 6.659, 6.562], [8.978, 0.225, 6.79], [0.359, 3.06, 15.924], [2.813, 1.052, 8.869], [0.956, 8.622, 14.328], [2.295, 2.263, 9.835], [1.213, 1.784, 10.89], [4.059, 8.726, 13.809], [8.017, 8.211, 11.282], [8.029, 9.513, 7.348], [6.781, 7.141, 20.832], [9.679, 1.573, 25.273], [4.431, 9.406, 24.172], [0.933, 7.967, 25.697], [6.18, 1.571, 25.274], [9.888, 2.7, 17.619], [9.679, 6.822, 25.272], [5.037, 8.522, 17.128], [2.681, 8.289, 23.88], [7.929, 9.409, 24.176], [2.681, 6.819, 25.269], [4.337, 9.421, 22.062], [0.927, 5.526, 25.639], [0.93, 4.155, 24.171], [8.98, 0.021, 20.896], [7.925, 5.529, 25.646], [3.119, 0.53, 21.567], [8.758, 1.942, 21.433], [7.931, 2.721, 25.699], [8.225, 9.342, 19.223], [6.181, 3.041, 23.884], [9.942, 0.666, 17.015], [7.932, 7.97, 25.7], [4.43, 7.967, 25.698], [7.929, 4.159, 24.174], [4.466, 4.412, 22.053], [5.192, 6.959, 18.68], [6.163, 8.992, 21.369], [8.029, 9.178, 22.12], [2.68, 3.039, 23.879], [4.428, 2.718, 25.698], [1.094, 0.003, 18.143], [7.925, 0.28, 25.648], [9.668, 0.32, 23.689], [6.812, 0.343, 20.769], [0.046, 3.369, 19.61], [0.933, 2.717, 25.697], [2.676, 0.315, 23.687], [2.752, 5.432, 21.446], [7.566, 4.016, 22.143], [4.322, 6.336, 20.493], [6.496, 2.043, 21.782], [7.122, 7.136, 18.193], [1.983, 9.405, 19.825], [7.476, 9.158, 16.132], [0.931, 9.405, 24.171], [9.679, 8.294, 23.884], [6.176, 0.318, 23.688], [0.927, 0.276, 25.641], [4.43, 4.156, 24.171], [2.677, 5.565, 23.687], [6.02, 5.087, 19.087], [6.016, 0.358, 17.593], [6.18, 6.819, 25.273], [6.174, 5.568, 23.686], [6.118, 5.224, 21.149], [1.788, 1.931, 20.832], [7.96, 1.87, 18.099], [4.431, 0.276, 25.644], [1.771, 7.253, 21.278], [6.181, 8.292, 23.884], [4.559, 1.725, 22.005], [9.668, 5.569, 23.687], [8.642, 7.154, 19.402], [9.542, 3.927, 21.399], [9.68, 3.043, 23.884], [2.68, 1.57, 25.271], [8.097, 10.394, 17.56], [4.43, 5.525, 25.642], [0.909, 4.394, 22.015], [5.433, 2.742, 17.493], [10.324, 0.539, 19.551], [2.461, 4.124, 19.814], [4.441, 5.949, 17.105], [9.957, 6.534, 10.525], [5.088, 8.864, 19.548], [4.508, 4.976, 14.885], [9.065, 5.945, 13.011], [5.101, 2.57, 13.116], [8.53, 4.137, 17.737], [4.702, 0.559, 11.347], [1.606, 2.18, 18.3], [8.766, 5.443, 20.427], [1.571, 2.902, 19.68], [1.16, 8.583, 20.87], [4.032, 0.696, 19.652], [5.037, 2.218, 11.449], [0.978, 7.235, 17.668], [3.033, 10.346, 17.331], [1.153, 9.634, 22.022], [6.5, 3.082, 20.087], [0.545, 8.729, 17.48], [5.392, 5.593, 15.975], [2.235, 7.044, 18.426], [6.052, 6.887, 15.369], [10.184, 8.398, 20.479], [4.555, 10.172, 18.278], [3.018, 9.866, 13.327], [6.757, 3.543, 18.202], [8.275, 6.407, 11.587], [0.328, 2.621, 13.29], [10.219, 6.562, 18.248]]}, "structure_after_r2SCAN": {"cell_angstrom": [10.5, 10.5, 31.0], "elements": "Si O O O O O O Si O Si O O Si O Si Si O O O O O O O Si O Si Si Si O Si O O Si O Si O O O Si Si O O O O O O Si Si O O O O O O Si Si O O O O O Si Si O O O O Si O Si O Si O Hf Hf O Hf Hf Hf O O Hf Hf O O Hf Hf O Hf O O O O O O O Hf O Hf Hf O O O Hf O O O O O O Hf O O Hf O O O Hf O O O Hf O O O Hf O Hf O O O O O O O Hf Hf O Hf Hf O O O O O O O O O O O O O O O P P O W P O O O O P O O O W O W W O O", "tags": "000101010101000101100110101010011100000101101001111000110010110010111110122221212221221211212122211112212211221111111222222112211121212112212111111111111111111111111111111111", "positions_angstrom": [[4.192, 7.309, 6.422], [10.113, 2.678, 7.098], [5.676, 0.878, 5.3], [4.003, 5.208, 12.56], [7.445, 2.252, 6.805], [5.532, 9.484, 14.54], [2.158, 2.069, 6.576], [7.275, 9.262, 10.258], [2.629, 6.923, 6.194], [3.316, 5.0, 14.031], [1.363, 6.406, 8.523], [3.473, 8.071, 15.061], [7.486, 5.762, 8.756], [6.693, 7.176, 8.643], [5.198, 10.013, 6.119], [8.077, 1.592, 10.523], [8.448, 8.192, 6.555], [2.071, 7.337, 10.967], [1.66, 1.058, 14.89], [10.499, 6.681, 6.155], [5.989, 3.708, 5.432], [3.632, 3.017, 10.522], [7.421, 0.187, 10.972], [3.377, 1.341, 7.372], [0.53, 0.175, 12.729], [1.363, 6.176, 6.895], [0.246, 1.665, 12.145], [5.959, 2.256, 6.182], [6.81, 2.613, 10.712], [1.162, 3.162, 7.258], [6.44, 9.789, 7.14], [6.521, 6.237, 12.236], [0.989, 6.776, 10.059], [9.272, 1.906, 11.545], [8.837, 1.728, 7.403], [5.156, 6.067, 6.063], [8.263, 9.516, 8.958], [6.666, 4.734, 7.802], [5.213, 7.354, 9.26], [1.962, 7.496, 14.971], [4.788, 8.552, 5.516], [4.737, 6.306, 10.353], [4.544, 7.854, 12.644], [4.737, 2.256, 7.282], [7.754, 5.192, 10.232], [1.644, 3.34, 8.814], [6.424, 5.077, 6.208], [1.316, 2.675, 14.708], [6.709, 4.964, 16.465], [2.66, 3.575, 14.396], [2.142, 6.126, 14.117], [8.926, 6.031, 8.073], [8.643, 1.626, 9.01], [3.774, 10.405, 6.788], [4.899, 6.429, 11.992], [6.215, 8.779, 15.851], [4.245, 7.67, 8.02], [7.83, 5.786, 5.708], [5.73, 8.765, 10.047], [1.404, 4.589, 6.572], [1.331, 6.937, 16.351], [1.598, 10.25, 13.885], [8.938, 6.659, 6.562], [8.978, 0.225, 6.79], [0.498, 3.23, 15.975], [2.813, 1.052, 8.869], [1.098, 8.79, 14.454], [2.345, 2.291, 9.833], [1.312, 1.843, 10.945], [4.193, 8.892, 13.842], [8.058, 8.235, 11.292], [8.029, 9.513, 7.348], [7.075, 7.498, 20.927], [9.998, 1.973, 25.378], [4.75, 9.806, 24.277], [1.251, 8.367, 25.801], [6.499, 1.971, 25.378], [10.11, 2.944, 17.742], [9.998, 7.222, 25.377], [5.23, 8.837, 17.178], [3.0, 8.689, 23.984], [8.248, 9.809, 24.28], [2.999, 7.219, 25.374], [4.664, 9.825, 22.156], [1.245, 5.926, 25.744], [1.249, 4.555, 24.275], [9.263, 0.415, 21.007], [8.244, 5.929, 25.75], [3.424, 0.922, 21.687], [9.06, 2.328, 21.553], [8.25, 3.121, 25.804], [8.487, 9.706, 19.334], [6.499, 3.441, 23.989], [10.142, 0.908, 17.135], [8.25, 8.37, 25.805], [4.748, 8.367, 25.803], [8.247, 4.559, 24.278], [4.776, 4.799, 22.15], [5.467, 7.288, 18.732], [6.47, 9.367, 21.449], [8.329, 9.553, 22.216], [2.999, 3.439, 23.983], [4.747, 3.118, 25.803], [1.34, 0.29, 18.244], [8.244, 0.68, 25.753], [9.987, 0.72, 23.793], [7.103, 0.732, 20.882], [0.312, 3.716, 19.712], [1.251, 3.117, 25.802], [2.994, 0.715, 23.792], [3.053, 5.779, 21.52], [7.867, 4.401, 22.257], [4.617, 6.659, 20.533], [6.792, 2.425, 21.913], [7.399, 7.531, 18.277], [2.238, 9.723, 19.89], [7.629, 9.483, 16.159], [1.249, 9.805, 24.276], [9.997, 8.694, 23.989], [6.494, 0.718, 23.793], [1.245, 0.676, 25.745], [4.749, 4.556, 24.276], [2.995, 5.965, 23.791], [6.335, 5.438, 19.129], [6.229, 0.682, 17.652], [6.499, 7.219, 25.377], [6.493, 5.968, 23.791], [6.427, 5.57, 21.209], [2.075, 2.277, 20.912], [8.202, 2.149, 18.273], [4.749, 0.676, 25.748], [2.088, 7.62, 21.403], [6.5, 8.692, 23.989], [4.849, 2.122, 22.108], [9.986, 5.969, 23.792], [8.884, 7.518, 19.538], [9.836, 4.299, 21.508], [9.998, 3.443, 23.989], [2.999, 1.97, 25.376], [8.284, 10.677, 17.635], [4.748, 5.925, 25.747], [1.219, 4.763, 22.107], [5.695, 3.038, 17.63], [10.6, 0.907, 19.652], [2.738, 4.457, 19.88], [4.666, 6.241, 17.194], [9.977, 6.541, 10.52], [5.363, 9.193, 19.626], [4.655, 5.234, 14.97], [9.076, 5.933, 13.003], [5.118, 2.67, 13.111], [8.772, 4.4, 17.723], [4.789, 0.613, 11.385], [1.846, 2.506, 18.382], [9.001, 5.753, 20.48], [1.834, 3.243, 19.757], [1.447, 8.93, 20.979], [4.304, 1.026, 19.748], [5.102, 2.277, 11.453], [1.212, 7.517, 17.809], [3.269, 10.681, 17.42], [1.461, 9.999, 22.114], [6.784, 3.464, 20.207], [0.813, 9.01, 17.57], [5.579, 5.862, 16.044], [2.466, 7.324, 18.567], [6.227, 7.161, 15.431], [10.472, 8.73, 20.6], [4.787, 10.493, 18.371], [3.122, 10.007, 13.357], [7.026, 3.862, 18.296], [8.296, 6.426, 11.591], [0.457, 2.749, 13.317], [10.446, 6.878, 18.397]]}, "run_times": ["melt and quench of 2 cells with the learned potential PET-MAD, 64 runs (174 atoms): 2,220 to 6,675 s each on 4 vCPUs (AMD EPYC, Intel Xeon).", "r²SCAN relaxation, 128 runs (174 atoms): 137 to 687 s each on 16 vCPUs (AMD EPYC, Intel Xeon).", "HSE06 single point, 4 runs (174 atoms): 412 to 804 s each on 16 vCPUs (AMD EPYC, Intel Xeon)."]}